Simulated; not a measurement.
{"formula": "Y2BiTeO8", "space_group": "Cmmm", "property": "optical response and colour of a metal", "method": {"name": "r²SCAN", "program": "dft", "known_error": "In our tests on 21 metals, its reflectance near 633 nm missed the measured one by 4 percentage points in the median, but by 19 to 28 in copper, TiN and AuAl₂, and in an earlier test by 38 in VN."}, "notes": ["The spectrum is that of independent particles, without local fields or spin–orbit coupling. The free electrons' damping isn't calculated, but taken as 0.1 eV. The transitions between bands are smeared by 0.1 eV, and their lifetimes, which would smooth peaks and dips, are left out.", "A reflectance is a flat surface's at normal incidence, and the colour is that of its mirror reflection in daylight. They and ε are means over polarisations. The film is free-standing and has that mean ε, and the sunlight is AM1.5G. The sphere is far smaller than the wavelength, and a value for a range is a mean over photon energy. The dip is the lowest clear local minimum from 390 to 750 nm, and its place is only rough.", "The lowest plasmon is taken as the first energy at which ε₁ rises through zero with an ε₂ under 2, or under 5 if that zero is sharp. The strongest peak of energy loss can lie far higher.", "The remaining notes are on the crystal's structure and ground state.", "By the formula's charges, its Bi or Te has a partly filled s shell, so in the real crystal those ions may split into two valences and open a gap. In our tests BaBiO₃, SrBiO₃ and BiO₂ were metals with one Bi site, but had gaps in lower forms with two."], "values": {"unscreened_plasma_energy_of_free_electrons_eV": 2.34, "least_unscreened_plasma_energy_over_polarisations_eV": 0.31, "polarisation_of_plasmon_and_onset": "along a", "lowest_plasmon_eV": 1.64, "interband_onset_eV": 2.23, "width_of_clear_window_above_plasmon_eV": 0.58, "reflectance_percent": {"450 nm": 12, "550 nm": 13, "633 nm": 11, "650 nm": 11}, "permittivity_at_633_nm": {"ε1": 3.6, "ε2": 0.77}, "dip_in_reflectance": {"wavelength_nm": 420, "reflectance_percent": 10}, "interband_ε2": {"0.5 eV": 0.0, "0.75 eV": 0.0, "1 eV": 0.01, "1.25 eV": 0.14, "1.5 eV": 0.41, "2 eV": 0.7, "3 eV": 0.75, "5 eV": 2.8}, "colour_CIELAB": {"L*": 42, "a*": -6, "b*": -1, "C*": 6}, "sunlight_absorbed_by_an_opaque_piece_percent": 77, "daylight_through_a_10_nm_film_percent": 87, "width_of_hyperbolic_range_eV": 1.27, "absorption_of_a_small_sphere_in_water_um2_per_um3": {"400 to 700 nm": 6.2, "700 to 1350 nm": 12}, "mean_interband_ε2_from_800_to_2500_nm": 0.1}, "structure": {"cell": {"a": 6.91, "b": 7.159, "c": 6.846}, "sites": [["Y", "4k", 0, 0, 0.2587], ["Bi", "2b", 0.5, 0, 0], ["Te", "2c", 0.5, 0, 0.5], ["O", "4g", 0.1915, 0, 0], ["O", "4h", 0.2228, 0, 0.5], ["O", "8n", 0, 0.3183, 0.2866]], "relaxed_in": "r²SCAN", "starting_structure": "a calculated one from the Alexandria database"}, "ground_state": {"method": "r²SCAN", "program": "dft", "energy_above_hull_meV_per_atom": 114, "magnetic_order": "none"}, "notes_on_the_results": {"notes": ["The free electrons' plasma energy is 2.34 eV (3.7 along a, 0.3 along b and 1.6 along c). The plasmon is given for light polarised along a, where the crystal conducts best. With the transitions between bands, the lowest plasmon lies at 1.64 eV, where that polarisation's ε₁ rises through zero and ε₂, with the free electrons' part, is 0.57. By axis, the lowest plasmons are: 1.64 eV along a, none under 8 eV (a zero at 0.11 eV is too damped) along b and 0.68 eV along c.", "Up to 8 eV, the mean ε₂ of the transitions between bands has local peaks of 1.6 at 2.7 eV, 1.3 at 3.3 eV and 3.4 at 5.2 eV. For light polarised along a, the ε₂ of the transitions between bands first reaches 1 at 2.23 eV. It stays under 1 from the plasmon up to 2.23 eV, which is a clear window of 0.58 eV.", "At 633 nm, by axis, ε is 1.3 + 1.0i along a, 4.5 + 0.75i along b and 4.9 + 0.56i along c. Depending on the polarisation, it reflects 4% along a, 13% along b and 14% along c, a contrast of 10 points.", "Between 0.5 and 5 eV, a small sphere of it in water absorbs with its most prominent peak at 1.29 eV, where its cross-section for each volume is 64 μm² per μm³ and ε is −3.5 + 0.73i for the polarisation that absorbs most. The sphere's plasmon needs ε₁ near −3.5 and a small ε₂.", "From 0.3 eV, the lowest energy that is looked at, to 1.57 eV the crystal is hyperbolic: ε₁ is negative for one polarisation and positive for another, and in both larger in size than ε₂. The loss matters least at 0.97 eV, where ε is −10 + 1.5i along a, 4.2 + 0.02i along b and 2.8 + 0.28i along c. Its upper end is set by the negative ε₁, and just beyond it ε is −0.51 + 0.55i along a.", "The remaining notes are on the crystal's structure and ground state.", "The ground state's Fermi level lies about 0.6 eV below a gap of about 2.2 eV, with 1 hole between them for every 12 atoms."]}, "run_times": {"this_property": ["r²SCAN single point with independent-particle optics (12 atoms, 392 k-points, 196-point k-mesh for the optics, 114 bands, k·p interpolation between the k-points): 80 s on 4 vCPUs (Intel Xeon)."]}}